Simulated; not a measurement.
{"formula": "K2TlUCl8", "space_group": "P2/m", "property": "relaxed structure and formation energy", "method": {"name": "r²SCAN+U (U = 1 eV on uranium)", "program": "dft", "known_error": "On oxides and halides of Ce and uranium in our tests, it missed measured formation enthalpies by 0.04 eV per atom on average."}, "notes": ["A learned potential took the relaxation's first steps, and DFT finished it. No distortion of lower symmetry was looked for, except any that an order of spins or orbitals brings, so the crystal may be unstable against one.", "The values with spin–orbit coupling rest on a further run, with no atom moved and the spins started along c. All the others leave it out.", "The hull is built from a list of measured and predicted phases of these elements, in the same method. Most of those were relaxed by a learned potential and then loosely by DFT, which in a few left the potential's cell as it was.", "The energies of the metals with a U, and of O₂, F₂ and Cl₂, each have a shift that is fitted to measured formation enthalpies.", "A label such as Cl1 counts that element's sites, in the structure's order.", "The formation energy is relative to bcc K, hcp Tl, uranium's fitted energy and Cl₂'s fitted energy.", "Our list of phases has no other structure of this formula, so none was compared.", "The moments on uranium are the spins alone, without the orbital moment, which opposes the spin and is usually as large or larger. The real moments on uranium, and their order, may be quite different, or they may vanish.", "Uranium has no stable isotope, so this crystal is radioactive.", "The formation energy isn't corrected for spin–orbit coupling.", "In our tests on UO₂, CeO₂ and CeF₃, the gap in r²SCAN+U was about 1 to 3 eV too narrow (against the measured gaps in Chen and Kaltsoyannis, J. Phys. Chem. C 126, 11426, 2022; Lukens et al., Chemical Science, 2023; and Itoh et al., Journal of Luminescence, 2009).", "With spin–orbit coupling a gap in r²SCAN+U is usually too narrow, so it needn't be nearer the real one than the gap without.", "r²SCAN+U can choose the wrong magnetic order, or give one to a crystal that really has none."], "caution": "Some of these results are doubtful; see the notes after them.", "values": {"formation_energy_eV_per_atom": -1.823, "energy_above_hull_meV_per_atom": 91, "band_gap_eV": 0.4, "gap_is_direct": false, "least_direct_gap_eV": 0.42, "density_g_per_cm3": 3.09, "volume_Å3_per_atom": 36.01, "magnetic_order": "ferromagnetic", "kind_of_order_is_decided_in_this_method": false, "net_moment_μB_per_formula_unit": 1.0, "band_gap_with_spin_orbit_eV": 0.28, "dimensions_of_bonding": 3, "is_polar": false, "nearest_neighbours_Å": {"U–Cl": 2.53, "K–Cl": 2.95, "Tl–Cl": 2.97}, "neighbours": {"K": "6 Cl (2 at 2.95, 2 at 3.29 and 2 at 3.38 Å)", "Tl": "6 Cl (2 at 2.97 and 4 at 3.43 Å, the nearest two 180° apart)", "U": "6 Cl (4 at 2.53 and 2 at 2.57 Å) [UCl₆ octahedron]", "Cl1": "2 K at 2.95 Å and 1 Tl at 2.97 Å", "Cl2": "1 U at 2.57 Å and 2 K at 3.38 Å", "Cl3": "1 U at 2.53 Å, 1 K at 3.29 Å and 1 Tl at 3.43 Å"}, "lowest_mixture_of_other_formulas": [{"formula": "K2UCl6", "space_group": "P2_1/c", "share_of_atoms": 0.5, "formation_energy_eV_per_atom": -2.212, "structure_is_from": "Alexandria"}, {"formula": "KUCl6", "space_group": "C2/c", "share_of_atoms": 0.222, "formation_energy_eV_per_atom": -2.003, "structure_is_by_analogy": true}, {"formula": "Tl2Cl3", "space_group": "Pnma", "share_of_atoms": 0.185, "formation_energy_eV_per_atom": -1.093, "structure_is_from": "the Materials Project"}, {"formula": "K3TlCl6", "space_group": "P2_1/c", "share_of_atoms": 0.093, "formation_energy_eV_per_atom": -1.733, "structure_is_by_analogy": true}], "energy_above_that_mixture_meV_per_atom": 91}, "structure": {"cell": {"a": 6.052, "b": 9.515, "c": 7.506, "beta": 91.02}, "sites": [["K", "2i", 0, 0.2331, 0], ["Tl", "1g", 0.5, 0, 0.5], ["U", "1h", 0.5, 0.5, 0.5], ["Cl", "2m", 0.1209, 0, 0.2427], ["Cl", "2n", 0.2598, 0.5, 0.2144], ["Cl", "4o", 0.2644, 0.3094, 0.6337]], "relaxed_in": "r²SCAN+U (U = 1 eV on uranium)", "before_relaxation": {"source": "a calculated one from the Alexandria database", "space_group": "P2/m", "cell": {"a": 6.904, "b": 9.684, "c": 7.092, "beta": 91.96}, "sites": [["K", "2i", 0, 0.2327, 0], ["Tl", "1g", 0.5, 0, 0.5], ["U", "1h", 0.5, 0.5, 0.5], ["Cl", "2m", 0.2078, 0, 0.1906], ["Cl", "2n", 0.2568, 0.5, 0.2192], ["Cl", "4o", 0.3047, 0.3128, 0.6573]]}}, "notes_on_the_results": {"notes": ["Another state ties with parallel spins, which are shown by convention.", "The lowest orders that were compared lie within 1 meV per magnetic atom of each other, so in this method the crystal would order only below about 10 K, if at all, unless other pairs of spins couple more strongly.", "The crystal's relaxation moved far from the starting structure.", "Through its 6 Cl, Tl shares edges with 2 U. Through its 6 Cl, U shares edges with 2 Tl. That count leaves out K.", "The magnetic order is undecided, since the lowest states are too close to rank with confidence.", "Occupations of the f shells' natural orbitals, out of 1 for each spin, with U = 1 eV on uranium: U, majority 1.00, 0.28, 0.26, 0.22, 0.08 × 2, 0.07 and minority 0.17 × 2, 0.15, 0.08, 0.07 × 2, 0.00. These 5f orbitals are found without spin–orbit coupling, which would mix them, so the real states are combinations of them.", "The electrons with a U may settle in several states, and this is the lowest that a search found in this cell.", "The band gap is indirect, from the zone-boundary point k = (0.5, 0.5, 0) to the zone-boundary point k = (0, 0, 0.5). Both edges of the gap belong to the majority spin. The least direct gap within one spin lies at the zone-boundary point k = (0.5, 0.5, 0). Here k is in the reciprocal axes of the conventional cell.", "Spin–orbit coupling changes the gap by at most a third, and on average narrows the direct gaps by under a third of the least one, so the bands are taken not to be inverted by it."]}, "run_times": {"relaxation_and_ground_state": ["The learned potential PET-OMat, first guess at the structure, which DFT may not use (12 atoms): 8 s on 4 vCPUs (Intel Xeon).", "r²SCAN+U single point, 9 runs (12 atoms): from 28 s (12 k-points, spin-polarised, light settings) to 1.7 min (36 k-points, spin-polarised, light settings) on 4 vCPUs (Intel Xeon), summing to 10 min.", "r²SCAN+U single point, 13 runs (spin-polarised): from 15 s (24 atoms, 3×3×3 k-mesh, light settings) to 58 s (24 atoms, 18 k-points, light settings) on 16 vCPUs, summing to 7.5 min.", "r²SCAN+U search for the lowest filling of the orbitals, 2 runs (12 atoms, 8 k-points, spin-polarised, light settings): 24 s to 2.9 min each on 4 vCPUs (Intel Xeon).", "r²SCAN+U relaxation, 7 runs (spin-polarised): from 35 s (12 atoms, 54 k-points, 2 steps) to 20 min (24 atoms, 24 k-points, 29 steps) on 16 vCPUs, summing to 28 min.", "r²SCAN+U single point with band energies, 4 runs (12 atoms, spin-polarised): from 32 s (36 k-points, bands at 14 k-points) to 73 s (90 k-points, bands at 124 k-points) on 16 vCPUs (Intel Xeon), summing to 3.5 min.", "r²SCAN+U+SOC single point with band energies, 2 runs (12 atoms, 36 k-points): 99 s (bands at 14 k-points) and 9.4 min (with a search for the band edges over many further k-points) on 16 vCPUs (Intel Xeon).", "Together these used 14 vCPU-hours."]}}